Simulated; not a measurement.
{"material": "amorphous SiO₂/largely crystalline HfO₂ with an oxide layer of Li, at 10.9×10¹⁴ cations/cm²", "family": "thinner and thicker dipole layers between amorphous silica and largely crystalline hafnia", "design": {"dopant": "Li", "codopant": null, "share": 50, "cations": 12}, "added_cations_1e14_per_cm2": {"Li": 10.88}, "method": "Learned potentials made this structure. NEP89 quenched the two films, and PET-MAD relaxed them, and then, with every mass set to 25 u, melted the middle of the stack at 5000 K, held it at 3200 K for 4.5 ps, cooled it to 1400 K in 9 ps and then to 100 K, and relaxed it. r²SCAN at 500 eV (PAW, Γ point, dipole correction) then relaxed it for up to 12 steps, towards 0.12 eV/Å. Atoms tagged 0 stayed where the potentials put them, and those tagged 2 moved as one body. The undoped stacks' and crystalline oxides' values were calculated beforehand in the DFT code, with the same PAW files. A threshold shift is the vacuum step of a blank, which is the same stack with a layer of HfO₂, less this stack's. The blank's layer has as many cations as this one. What HSE06 adds to the blank is taken from a blank with eight. No cell was tested for whether bonds still join the silica to the hafnia.", "check_against_measurements": "At this dose the method failed its check. With La, Al and Y, mean shifts from the blank were 0.37 V off, where predicting no shift gives 0.29, though the three came out in the measured order. From the stack with no layer, which wasn't the check's zero, they were 0.20 V off. The measured values were interpolated or scaled from other doses, and the other elements and quantities are unchecked at this one. No measured shift was compared for Li.", "limits": "There is no silicon channel, gate metal or fixed charge, and the layer was put at the interface by hand. The potentials have no explicit long-range electrostatics. PET-MAD's energies favour large dipoles more than r²SCAN's do, so it probably exaggerates differences between layers. The slab's free faces can set its gap. The melt's height is fixed by an assumed volume for each oxide, which the added thickness mostly repeats.", "note": "This is one small glass. Its step scatters from glass to glass by 0.6 to 1.2 V, depending on the layer, so only the mean of many is a prediction. A state's shares are as the DFT code divides it among the atoms, and another division would give other shares.", "zero_of_the_shifts": "The blank only adds HfO₂ to HfO₂, which should shift nothing, yet its vacuum step lies 0.41 ± 0.05 V from that of the stack with no layer, for an unknown cause. So the zero of these shifts is unsure by about that much, and those from the blank were mostly more negative than the measured ones.", "threshold_shift_of_all_cells_V": {"mean": -1.073, "standard_error": 0.085, "cells": 125, "mean_from_the_stack_with_no_layer": -0.671}, "r2SCAN": {"vacuum_step_hafnia_less_silica_eV": 0.627, "slab_gap_eV": 3.573, "highest_filled_state_shares": {"O": 0.95, "Si": 0.0, "Hf": 0.05, "Li": 0.0}, "lowest_empty_state_shares": {"O": 0.66, "Si": 0.28, "Hf": 0.03, "Li": 0.03}, "threshold_shift_V": -1.695, "largest_force_left_eV_per_angstrom": 0.106, "dopants": {"Li": {"effective_coordination_number": 3.27, "oxygen_bond_angstrom": 1.953, "share_of_its_oxygens_on_Si": 0.44, "share_of_its_oxygens_on_Hf": 0.76}}, "Si_O_Si_bridges": 42, "oxygens_on_one_Si": 12, "O_O_bonds": 0}, "structure_from_the_learned_potentials": {"cell_angstrom": [10.5, 10.5, 28.0], "elements": "O O Si O Si O Si O O O O Si O Si O O Si O O O O O O Si O O O O Si O O O Si Si Si O O Si O O Si O Si O O Si Si O O Si O Si Si O Si Si O O O O O O O O O O O Si O O Si Si Hf O O Hf O Hf Hf O O O O O O Hf O Hf O O O O O Hf Hf O Hf Hf O O Hf Hf O O Hf Hf Hf O O Hf O Hf O O O O O O Hf Hf O O O Hf O Hf O O O O O O O O O O O O Hf O O O Hf Hf Li Li Li Li O O O Li Li Li O Li O O Li Li Li Li", "tags": "111000110001001010101111110011110111101001001100010100001011100110110101222222112212222211212222122111211211212111222212121211211121111121121121111111111111111111", "positions_angstrom": [[7.403, 3.014, 10.467], [3.155, 5.561, 10.139], [10.34, 5.228, 12.11], [10.055, 2.446, 9.055], [4.059, 4.326, 6.105], [10.076, 6.903, 7.897], [2.185, 6.639, 10.895], [9.293, 0.397, 10.298], [9.13, 8.247, 6.018], [6.52, 6.773, 7.86], [8.006, 0.011, 5.95], [4.298, 8.79, 10.633], [5.602, 4.932, 6.039], [1.937, 6.441, 5.797], [1.236, 7.395, 9.838], [5.473, 0.71, 6.688], [6.758, 0.691, 15.504], [7.048, 4.171, 8.092], [6.735, 7.016, 12.459], [9.766, 10.467, 7.803], [7.967, 7.726, 10.004], [5.483, 7.941, 9.948], [3.876, 1.502, 13.311], [2.942, 0.538, 9.422], [4.909, 3.785, 9.676], [10.024, 4.418, 13.449], [3.003, 5.303, 5.259], [2.064, 6.485, 7.422], [9.022, 9.663, 16.248], [6.663, 3.901, 12.874], [2.095, 3.326, 9.472], [6.475, 0.72, 17.099], [3.913, 1.186, 6.532], [7.677, 6.631, 11.202], [6.531, 4.079, 9.63], [4.743, 9.766, 11.869], [1.257, 6.117, 12.111], [9.46, 9.825, 6.313], [6.69, 2.18, 14.905], [7.665, 1.368, 8.145], [1.809, 9.397, 6.055], [6.752, 5.486, 10.434], [6.841, 5.403, 7.037], [6.835, 9.361, 8.064], [7.711, 5.021, 15.18], [0.608, 3.066, 10.121], [6.793, 7.977, 8.919], [0.389, 10.054, 5.529], [3.007, 0.001, 5.822], [4.557, 0.942, 11.992], [3.948, 2.685, 5.813], [3.406, 4.246, 9.174], [1.074, 7.456, 8.258], [0.328, 6.162, 5.492], [9.141, 1.09, 8.819], [9.542, 6.713, 6.37], [3.699, 1.317, 10.644], [3.537, 4.511, 7.586], [3.68, 9.588, 9.388], [6.093, 1.413, 11.931], [0.012, 4.431, 10.7], [3.166, 1.264, 7.977], [1.465, 8.93, 7.618], [0.702, 2.026, 11.37], [3.267, 7.762, 11.384], [2.218, 7.992, 5.293], [0.324, 10.154, 12.355], [7.193, 2.584, 12.034], [8.254, 5.712, 6.257], [1.414, 0.192, 9.831], [6.946, 0.243, 7.194], [0.284, 0.462, 11.002], [9.887, 8.78, 22.303], [2.883, 2.283, 20.735], [8.132, 4.687, 22.73], [8.136, 0.872, 21.215], [9.882, 2.285, 20.732], [4.634, 0.872, 21.218], [4.9, 4.817, 17.405], [8.13, 1.435, 19.071], [2.884, 7.53, 20.718], [1.135, 9.924, 22.735], [7.802, 8.694, 16.734], [8.138, 9.929, 22.736], [9.886, 5.003, 20.916], [6.386, 8.781, 22.307], [6.384, 10.257, 20.926], [1.137, 6.118, 21.198], [6.738, 3.894, 17.827], [9.619, 4.054, 18.316], [4.632, 9.928, 22.741], [4.929, 8.448, 18.328], [9.89, 7.531, 20.716], [2.886, 3.536, 22.316], [6.385, 3.539, 22.311], [8.133, 2.243, 22.687], [2.839, 1.57, 18.312], [9.884, 3.537, 22.314], [9.887, 10.257, 20.92], [6.295, 6.408, 17.062], [3.425, 6.459, 14.957], [8.563, 3.304, 14.554], [4.636, 2.241, 22.692], [2.842, 5.656, 16.902], [8.202, 5.32, 17.377], [1.135, 0.872, 21.214], [9.911, 2.015, 18.188], [1.291, 6.123, 19.06], [1.135, 7.482, 22.674], [0.895, 4.886, 17.605], [1.136, 4.681, 22.732], [5.79, 8.353, 16.514], [1.691, 7.304, 14.677], [4.485, 5.947, 19.038], [6.385, 5.004, 20.91], [8.138, 7.488, 22.669], [6.38, 2.283, 20.731], [2.887, 5.001, 20.918], [3.058, 7.417, 18.433], [8.136, 6.121, 21.196], [2.321, 9.938, 14.29], [4.637, 4.685, 22.732], [8.186, 6.351, 19.02], [2.885, 8.779, 22.306], [9.726, 0.064, 17.389], [6.117, 5.61, 13.93], [1.131, 2.238, 22.688], [10.026, 5.967, 16.645], [1.499, 8.563, 18.008], [4.214, 5.751, 13.16], [6.387, 7.534, 20.717], [10.242, 8.897, 15.507], [9.388, 2.634, 16.158], [4.807, 4.731, 15.368], [2.76, 0.375, 16.781], [4.327, 2.971, 17.882], [4.639, 7.487, 22.669], [8.284, 0.128, 15.098], [6.258, 2.071, 18.573], [2.885, 10.255, 20.922], [1.44, 2.96, 17.654], [5.362, 7.374, 14.749], [4.636, 6.12, 21.197], [1.8, 9.178, 15.982], [1.323, 8.768, 13.247], [0.288, 9.754, 18.791], [9.219, 0.321, 13.337], [3.809, 0.346, 14.921], [3.563, 8.056, 16.342], [4.687, 0.826, 19.145], [5.708, 10.026, 15.014], [10.395, 7.007, 15.18], [5.748, 9.718, 19.224], [6.31, 6.998, 18.95], [1.032, 0.94, 19.105], [5.006, 2.879, 14.24], [9.114, 6.244, 11.794], [8.508, 2.079, 12.818], [9.969, 7.148, 18.9], [1.953, 0.862, 13.225], [5.678, 8.774, 13.451], [4.819, 6.017, 11.354]]}, "structure_after_r2SCAN": {"cell_angstrom": [10.5, 10.5, 28.0], "elements": "O O Si O Si O Si O O O O Si O Si O O Si O O O O O O Si O O O O Si O O O Si Si Si O O Si O O Si O Si O O Si Si O O Si O Si Si O Si Si O O O O O O O O O O O Si O O Si Si Hf O O Hf O Hf Hf O O O O O O Hf O Hf O O O O O Hf Hf O Hf Hf O O Hf Hf O O Hf Hf Hf O O Hf O Hf O O O O O O Hf Hf O O O Hf O Hf O O O O O O O O O O O O Hf O O O Hf Hf Li Li Li Li O O O Li Li Li O Li O O Li Li Li Li", "tags": "111000110001001010101111110011110111101001001100010100001011100110110101222222112212222211212222122111211211212111222212121211211121111121121121111111111111111111", "positions_angstrom": [[7.467, 3.002, 10.407], [3.209, 5.606, 10.088], [10.422, 5.23, 12.037], [10.055, 2.446, 9.055], [4.059, 4.326, 6.105], [10.076, 6.903, 7.897], [2.242, 6.658, 10.874], [9.327, 0.384, 10.282], [9.13, 8.247, 6.018], [6.52, 6.773, 7.86], [8.006, 0.011, 5.95], [4.334, 8.809, 10.623], [5.602, 4.932, 6.039], [1.937, 6.441, 5.797], [1.263, 7.404, 9.83], [5.473, 0.71, 6.688], [6.944, 0.687, 15.398], [7.048, 4.171, 8.092], [6.852, 7.066, 12.4], [9.766, 10.467, 7.803], [8.013, 7.747, 9.948], [5.501, 7.926, 9.95], [3.981, 1.558, 13.272], [2.98, 0.541, 9.425], [4.946, 3.808, 9.679], [10.144, 4.378, 13.344], [3.003, 5.303, 5.259], [2.064, 6.485, 7.422], [9.241, 9.681, 16.127], [6.792, 3.904, 12.79], [2.134, 3.334, 9.461], [6.704, 0.704, 16.992], [3.913, 1.186, 6.532], [7.774, 6.651, 11.155], [6.572, 4.087, 9.636], [4.809, 9.786, 11.835], [1.343, 6.086, 12.073], [9.46, 9.825, 6.313], [6.839, 2.177, 14.802], [7.665, 1.368, 8.145], [1.809, 9.397, 6.055], [6.841, 5.5, 10.401], [6.841, 5.403, 7.037], [6.835, 9.361, 8.064], [7.9, 5.015, 15.066], [0.638, 3.075, 10.09], [6.793, 7.977, 8.919], [0.389, 10.054, 5.529], [3.007, 0.001, 5.822], [4.639, 0.963, 11.961], [3.948, 2.685, 5.813], [3.444, 4.259, 9.182], [1.074, 7.456, 8.258], [0.328, 6.162, 5.492], [9.141, 1.09, 8.819], [9.542, 6.713, 6.37], [3.751, 1.328, 10.623], [3.537, 4.511, 7.586], [3.723, 9.596, 9.364], [6.178, 1.404, 11.848], [0.052, 4.462, 10.607], [3.166, 1.264, 7.977], [1.465, 8.93, 7.618], [0.737, 2.043, 11.337], [3.294, 7.798, 11.366], [2.218, 7.992, 5.293], [0.392, 10.165, 12.325], [7.288, 2.567, 11.981], [8.254, 5.712, 6.257], [1.449, 0.208, 9.806], [6.946, 0.243, 7.194], [0.324, 0.477, 10.982], [10.158, 8.784, 22.167], [3.154, 2.287, 20.598], [8.403, 4.691, 22.594], [8.406, 0.876, 21.079], [10.152, 2.289, 20.595], [4.905, 0.876, 21.082], [5.138, 4.82, 17.296], [8.391, 1.434, 18.93], [3.154, 7.534, 20.582], [1.406, 9.928, 22.599], [8.02, 8.719, 16.614], [8.409, 9.933, 22.6], [10.156, 5.007, 20.779], [6.656, 8.785, 22.171], [6.654, 10.261, 20.79], [1.407, 6.122, 21.062], [6.981, 3.898, 17.691], [9.879, 4.055, 18.193], [4.902, 9.932, 22.604], [5.171, 8.463, 18.214], [10.161, 7.535, 20.579], [3.156, 3.54, 22.18], [6.655, 3.543, 22.175], [8.403, 2.247, 22.551], [3.104, 1.582, 18.211], [10.154, 3.541, 22.177], [10.157, 10.261, 20.783], [6.52, 6.42, 16.922], [3.592, 6.471, 14.861], [8.706, 3.281, 14.464], [4.907, 2.245, 22.555], [3.08, 5.654, 16.783], [8.457, 5.308, 17.252], [1.406, 0.876, 21.077], [10.177, 2.024, 18.094], [1.548, 6.114, 18.926], [1.405, 7.486, 22.538], [1.143, 4.882, 17.476], [1.406, 4.685, 22.595], [6.002, 8.351, 16.409], [1.88, 7.325, 14.567], [4.73, 5.958, 18.904], [6.656, 5.008, 20.774], [8.408, 7.492, 22.533], [6.651, 2.287, 20.595], [3.157, 5.005, 20.781], [3.288, 7.426, 18.343], [8.406, 6.125, 21.06], [2.464, 9.984, 14.214], [4.907, 4.689, 22.596], [8.446, 6.355, 18.869], [3.155, 8.783, 22.17], [9.994, 0.079, 17.241], [6.276, 5.612, 13.882], [1.401, 2.242, 22.552], [10.273, 5.951, 16.503], [1.708, 8.564, 17.926], [4.369, 5.746, 13.064], [6.658, 7.538, 20.581], [10.443, 8.904, 15.365], [9.571, 2.655, 16.043], [5.002, 4.707, 15.252], [3.022, 0.376, 16.686], [4.582, 2.983, 17.772], [4.909, 7.491, 22.533], [8.48, 0.153, 14.991], [6.519, 2.082, 18.451], [3.155, 10.259, 20.786], [1.697, 2.961, 17.512], [5.531, 7.383, 14.649], [4.906, 6.124, 21.06], [2.01, 9.204, 15.923], [1.411, 8.821, 13.245], [0.489, 9.764, 18.707], [9.3, 0.29, 13.259], [3.988, 0.348, 14.848], [3.759, 8.076, 16.24], [4.952, 0.834, 19.013], [5.902, 10.03, 14.89], [10.596, 7.036, 15.069], [6.05, 9.737, 19.077], [6.572, 7.009, 18.818], [1.292, 0.942, 18.972], [5.115, 2.907, 14.231], [9.217, 6.273, 11.731], [8.617, 2.043, 12.713], [10.238, 7.151, 18.768], [2.048, 0.941, 13.241], [5.857, 8.781, 13.372], [4.933, 6.074, 11.318]]}, "run_times": ["melt and quench of 2 cells with the learned potential PET-MAD, 64 runs (162 atoms): 2,382 to 5,534 s each on 4 vCPUs (AMD EPYC, Intel Xeon).", "r²SCAN relaxation, 125 runs (162 atoms): 84 to 815 s each on 16 vCPUs (AMD EPYC, Intel Xeon).", "HSE06 single point, 4 runs (162 atoms): 413 to 590 s each on 16 vCPUs (AMD EPYC)."]}